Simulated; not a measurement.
{"formula": "TlAuBr2", "space_group": "C2/m", "property": "effective masses", "method": {"name": "r²SCAN+rVV10 without spin–orbit coupling or phonons, as the bare bands' conductivity masses, averaged over each edge's carriers at 300 K", "program": "The DFT code and BoltzTraP2 26.3.1", "known_error": "Without spin–orbit coupling, masses in compounds of Tl, Pb, Bi, Po or At can be far off, and in our tests on two lead chalcogenides were about four times the measured ones or more."}, "notes": ["A carrier's mass is the harmonic mean over directions.", "The distance to the next band is the least at one k-point, among the states within 0.1 eV of the edge.", "Spin–orbit coupling on its heavy atoms can change the masses markedly.", "Coordinates of k are in the reciprocal axes of the conventional cell.", "The remaining notes are on the crystal's structure and ground state.", "In our tests on compounds of Rh, Ir, Pd, Pt or Au with oxygen or a halogen, the gap in r²SCAN+rVV10 was typically 30 to 50% narrower than HSE06's, which may itself be too wide.", "With spin–orbit coupling a gap in r²SCAN+rVV10 is usually too narrow, so it needn't be nearer the real one than the gap without."], "caution": "The crystal's structure or ground state is in some doubt; see the notes after the results.", "values": {"electron_mass_mₑ": 0.6, "electron_masses_by_direction_mₑ": {"at 6° from the normal to the bc plane": 0.28, "along b": 1.0, "at 6° from c": 2.2}, "electron_density_of_states_mass_mₑ": 0.84, "effective_density_of_conduction_states_at_300_K_per_cm3": 1.9e+19, "conduction_bottom_at": "zone-boundary point k = (1, 0, −0.5)", "distance_to_the_next_conduction_band_eV": 1.49, "hole_mass_mₑ": 0.82, "hole_masses_by_direction_mₑ": {"along b": 0.54, "at 3° from the normal to the ab plane": 0.82, "at 3° from a": 1.7}, "hole_density_of_states_mass_mₑ": 1.5, "effective_density_of_valence_states_at_300_K_per_cm3": 4.8e+19, "valence_top_at": "zone-boundary point k = (0.5, 0.5, 0)", "distance_to_the_next_valence_band_eV": 0.38}, "structure": {"cell": {"a": 5.878, "b": 5.895, "c": 7.206, "beta": 107.4}, "sites": [["Tl", "2a", 0, 0, 0], ["Au", "2c", 0, 0, 0.5], ["Br", "4i", 0.3889, 0, 0.7403]], "relaxed_in": "r²SCAN+rVV10", "starting_structure": "a calculated one from the Alexandria database"}, "ground_state": {"method": "r²SCAN+rVV10", "program": "dft", "energy_above_hull_meV_per_atom": 82, "magnetic_order": "none"}, "notes_on_the_results": {"notes": ["The remaining notes are on the crystal's structure and ground state.", "The crystal's relaxation moved far from the starting structure."]}, "run_times": {"this_property": ["r²SCAN+rVV10 single point with band energies, 3 runs (4 atoms, 96 k-points): from 9 s (bands at 138 k-points) to 17 s (bands at 258 k-points) on 4 vCPUs (Intel Xeon), summing to 39 s.", "r²SCAN+rVV10 single point with band energies, 2 runs (4 atoms, 96 k-points, bands at 320 k-points): 7 to 9 s each on 16 vCPUs (Intel Xeon).", "BoltzTraP2, band interpolation and Boltzmann transport (4 atoms, 3 bands, 650 irreducible k-points): 9 s on 4 vCPUs (AMD EPYC).", "Together these used 7.5 vCPU-minutes."]}}